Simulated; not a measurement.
{"subject": "Diffusion of F along the coincidence interface of Ir(111) with TiN(001)", "series": ["Solutes and the host's own atoms diffusing along the coincidence interface of Ir(111) with TiN(001), in which the moving element changes", "Diffusion of F along interfaces of Ir (fcc), in which the liner or cap changes"], "method": "Plane-wave PAW r²SCAN, at a cutoff of 570 eV, with no spin–orbit coupling, zero-point energy, tunnelling or entropy. The periodic cell has 184 sites and one defect, 9.8 Å from its images. Its size is fixed, as are the atoms at its second interface, 13.5 Å away through the Ir and 8.8 Å on the other side. The perfect crystal's cell has 108 sites, and meshes that are about as dense. A learned potential proposed the defect's forms and the hops between them, some of several atoms at once, from 4.5 Å into the Ir, where heights are negative, to 1.0 Å beyond the interface. The guest wasn't tried on the sites of the TiN or inside that, where it may lie lower. An optimiser of ours then relaxed on r²SCAN's forces the forms that might be lowest, and the forms and saddles of the lowest routes, aiming at 0.03 eV/Å, on 4 k-points and with a Gaussian smearing of 0.25 eV. Those runs had no spin. It passed by those of the host's hops that the potential, corrected by the case's DFT results, put about 0.3 eV or more under their route's top. For some lesser hop it found only a path that stays under the route's top, and no saddle. Hops in which atoms pass from site to site in a ring round the cell were left out. Each relaxed hop was traced from end to end, in steps that move no atom by more than about 1 Å, so a short one may have no points but its ends and its top. No frequencies were calculated. Each energy is a single point on 25 k-points, with a search for lower electronic states, extrapolated from a smearing of 0.15 eV. There the program solves a few k-points and interpolates to the rest, and the search's trials take a coarser mesh. The other methods are such single points on r²SCAN's deciding structures, on 25 k-points, scaled to their own volume of Ir: PBEsol (510 eV, lengths × 0.9959) and RPBE (510 eV, lengths × 1.011). Lengths, charges and moments are r²SCAN's. A route is a chain of hops that carries F on without end, at least partly along the named direction, and its migration barrier is its highest point over that defect's lowest form. A guest and its vacancy or extra atom travel together, within about half the cell's width, so routes on which they part are left out. Each activation energy counts from the lowest state in its own cell, so where the interface binds the mover it can have a higher one than the crystal and still carry more. An activation energy adds the cost of forming that defect from the lowest state of F in the same cell, with the host's atoms taken from or given to the perfect crystal.", "known_errors": "In random cases without a gap, a second search, twice as hard and on another potential, changed the easiest direction's value by 0.03 eV on average (2% of the mean value), and by over 0.1 eV in 4 of 32, and the other direction's by 0.02 eV on average (1% of the mean value), and by over 0.1 eV in 3 of 32. In tests, mostly of metals' grain boundaries, a new search in a cell of about twice the area changed the easiest direction's value by 0.15 eV on average (8% of the mean value), and by over 0.1 eV in 7 of 12, and the other direction's by 0.13 eV on average (6% of the mean value), and by over 0.1 eV in 3 of 11. One ordered boundary or interface at 0 K isn't a real one, which is more disordered and has many routes.", "lab_check": "This sort missed its lab check, of activation energies along wires' interfaces. Differences between liners or caps were off by 0.39 eV, or 128% of their measured size. Real liners and caps are often amorphous, and ours are crystals.", "clean_interface": {"method": "r²SCAN", "surface_cells_of_wire_and_partner": [16, 11], "angle_between_their_shortest_lattice_vectors_deg": 4.3, "wire_strain_percent": 0, "partner_principal_strains_percent": [3.6, 0.3], "wire_thickness_A": 13.5, "partner_thickness_A": 8.8, "wire_atoms_in_a_full_layer": 16, "wire_atoms_added_at_the_interface": 0, "wires_outer_layers": [{"atoms": 16, "spacing_from_the_partners_first_layer_A": 2.41}], "pairs_across_the_interface": {"Ir-N": {"shortest_A": 2.13, "within_2.54_A": {"pairs_per_nm2": 3.9, "mean_A": 2.17}}, "Ir-Ti": {"shortest_A": 2.52, "within_3.61_A": {"pairs_per_nm2": 42.0, "mean_A": 2.97}}}, "work_of_separation_J_m2": 2.15, "work_of_parting_one_layer_within_the_wire_J_m2": 4.03, "found_by": "learned potentials' searches over translations and the number of the wire's atoms, with the lowest forms relaxed in r²SCAN. The orientation and termination were chosen, and the interface was kept sharp."}, "in_the_perfect_crystal": [{"defect": "F on a site", "searched": {"PET-MAD": {"starts": 5, "forms": 2}, "r²SCAN": {"forms": 1}}, "forms": [{"form": "A", "F": {"neighbours_A": {"Ir": [2.34, 2.34, 2.34]}, "next_atom_beyond_those_A": 2.79, "Voronoi_volume_A3": 14.2, "from_the_nearest_Ir_site_A": 0.56, "Bader_charge_e": -0.66}, "over_the_lowest_form_eV": {"r²SCAN": 0.0}}], "lowest_form_over_the_lowest_state_of_F_here_eV": {"r²SCAN": 0.0, "PBEsol": 0.0, "RPBE": 0.0}}, {"defect": "F in place of Ir, with one Ir vacancy", "searched": {"PET-MAD": {"starts": 24, "forms": 6, "paths": 113}, "r²SCAN": {"forms": 1, "paths": 1, "further_tops_looked_at": 3}}, "forms": [{"form": "A", "F": {"neighbours_A": {"Ir": [2.09, 2.09]}, "next_atom_beyond_those_A": 2.74, "Voronoi_volume_A3": 17.2, "from_the_nearest_Ir_site_A": 1.43, "Bader_charge_e": -0.64}, "emptiest_Ir_site_before_it_was_emptied": {"neighbours_A": {"Ir": [2.72, 2.72, 2.72, 2.72, 2.72, 2.72, 2.72, 2.72, 2.72, 2.72, 2.72, 2.72]}, "next_atom_beyond_those_A": 3.84, "Voronoi_volume_A3": 14.2}, "nearest_atom_to_that_site_now_A": 1.43, "F_to_that_A": 1.43, "over_the_lowest_form_eV": {"r²SCAN": 0.0}}], "lowest_form_over_the_lowest_state_of_F_here_eV": {"r²SCAN": 0.3, "PBEsol": 0.64, "RPBE": 0.31}, "main_hops": [{"hop": 1, "between_forms": ["A", "A"], "atoms_that_move_A": [["Ir", 2.79], ["F", 1.5]], "F_at_the_top": {"neighbours_A": {"Ir": [2.04]}, "next_atom_beyond_those_A": 2.57, "Voronoi_volume_A3": 13.5, "Bader_charge_e": -0.67}, "top_over_its_two_ends_eV": {"r²SCAN": [2.64, 2.64]}, "top_over_the_lowest_form_eV": {"r²SCAN": 2.64}}], "lowest_route_in_any_direction": {"hops_in_a_repeat": 4, "repeat_A": 2.72, "highest_hop": 1, "migration_barrier_eV": {"r²SCAN": 2.64, "PBEsol": 2.63, "RPBE": 2.5}}}, {"defect": "F as an interstitial", "searched": {"PET-MAD": {"starts": 23, "forms": 2, "paths": 10}, "r²SCAN": {"forms": 1, "paths": 2, "further_tops_looked_at": 2}}, "forms": [{"form": "A", "F": {"neighbours_A": {"Ir": [2.01, 2.01, 2.01, 2.01]}, "next_atom_beyond_those_A": 3.17, "Voronoi_volume_A3": 11.3, "Bader_charge_e": -0.66}, "over_the_lowest_form_eV": {"r²SCAN": 0.0}}], "lowest_form_over_the_lowest_state_of_F_here_eV": {"r²SCAN": 2.28, "PBEsol": 2.54, "RPBE": 2.42}, "main_hops": [{"hop": 1, "between_forms": ["A", "A"], "atoms_that_move_A": [["F", 1.92]], "F_at_the_top": {"neighbours_A": {"Ir": [1.98, 2.0, 2.21, 2.22, 2.44, 2.45]}, "next_atom_beyond_those_A": 2.9, "Voronoi_volume_A3": 10.4, "Bader_charge_e": -0.69}, "top_over_its_two_ends_eV": {"r²SCAN": [1.59, 1.59]}, "top_over_the_lowest_form_eV": {"r²SCAN": 1.59}}], "lowest_route_in_any_direction": {"hops_in_a_repeat": 2, "repeat_A": 2.72, "highest_hop": 1, "migration_barrier_eV": {"r²SCAN": 1.59, "PBEsol": 1.3, "RPBE": 1.27}}}], "at_the_interface": [{"defect": "F on a site", "searched": {"PET-MAD": {"starts": 48, "forms": 32}, "r²SCAN": {"forms": 4}}, "forms": [{"form": "A", "F": {"height_A": -0.58, "neighbours_A": {"Ti": [1.91]}, "next_atom_beyond_those_A": 2.33, "Voronoi_volume_A3": 15.0, "from_the_nearest_Ir_site_A": 0.95, "Bader_charge_e": -0.73}, "over_the_lowest_form_eV": {"r²SCAN": 0.0}}, {"form": "B", "F": {"height_A": -0.49, "neighbours_A": {"Ti": [1.9]}, "next_atom_beyond_those_A": 2.38, "Voronoi_volume_A3": 14.3, "from_the_nearest_Ir_site_A": 0.83, "Bader_charge_e": -0.73}, "over_the_lowest_form_eV": {"r²SCAN": 0.05}}], "lowest_form_over_the_lowest_state_of_F_here_eV": {"r²SCAN": 0.0, "PBEsol": 0.0, "RPBE": 0.0}}, {"defect": "F in place of Ir, with one Ir vacancy", "searched": {"PET-MAD": {"starts": 320, "forms": 224, "paths": 414}, "r²SCAN": {"forms": 18, "paths": 11, "further_tops_looked_at": 5}}, "forms": [{"form": "A", "F": {"height_A": -0.61, "neighbours_A": {"Ti": [1.94], "Ir": [2.14]}, "next_atom_beyond_those_A": 2.72, "Voronoi_volume_A3": 17.7, "from_the_nearest_Ir_site_A": 1.3, "Bader_charge_e": -0.72}, "emptiest_Ir_site_before_it_was_emptied": {"height_A": -1.24, "neighbours_A": {"Ti": [2.65, 3.04], "Ir": [2.66, 2.67, 2.68, 2.69, 2.7, 2.72, 2.73, 2.75, 2.84], "N": [2.88, 3.28]}, "next_atom_beyond_those_A": 3.65, "Voronoi_volume_A3": 14.6}, "nearest_atom_to_that_site_now_A": 1.85, "F_to_that_A": 1.85, "over_the_lowest_form_eV": {"r²SCAN": 0.0}}, {"form": "B", "F": {"height_A": -0.65, "neighbours_A": {"Ti": [1.94], "Ir": [2.22]}, "next_atom_beyond_those_A": 2.61, "Voronoi_volume_A3": 17.6, "from_the_nearest_Ir_site_A": 1.46, "Bader_charge_e": -0.72}, "emptiest_Ir_site_before_it_was_emptied": {"height_A": -1.33, "neighbours_A": {"Ir": [2.66, 2.67, 2.68, 2.69, 2.7, 2.7, 2.71, 2.72, 2.74], "Ti": [2.67, 2.79], "N": [3.11, 3.13]}, "next_atom_beyond_those_A": 3.78, "Voronoi_volume_A3": 14.3}, "nearest_atom_to_that_site_now_A": 1.64, "F_to_that_A": 1.64, "over_the_lowest_form_eV": {"r²SCAN": 0.35}}, {"form": "C", "F": {"height_A": -0.55, "neighbours_A": {"Ti": [2.03, 2.05]}, "next_atom_beyond_those_A": 2.37, "Voronoi_volume_A3": 15.4, "from_the_nearest_Ir_site_A": 0.83, "Bader_charge_e": -0.74}, "emptiest_Ir_site_before_it_was_emptied": {"height_A": -1.29, "neighbours_A": {"Ti": [2.56, 3.12], "Ir": [2.67, 2.67, 2.68, 2.68, 2.71, 2.72, 2.73, 2.8, 2.81], "N": [3.11, 3.21]}, "next_atom_beyond_those_A": 3.69, "Voronoi_volume_A3": 14.7}, "nearest_atom_to_that_site_now_A": 2.5, "F_to_that_A": 2.5, "over_the_lowest_form_eV": {"r²SCAN": 0.85}}, {"form": "D", "F": {"height_A": -0.63, "neighbours_A": {"Ti": [1.95], "Ir": [2.22]}, "next_atom_beyond_those_A": 2.6, "Voronoi_volume_A3": 15.3, "from_the_nearest_Ir_site_A": 0.92, "Bader_charge_e": -0.73}, "emptiest_Ir_site_before_it_was_emptied": {"height_A": -3.53, "neighbours_A": {"Ir": [2.67, 2.68, 2.69, 2.69, 2.69, 2.7, 2.71, 2.71, 2.73, 2.73, 2.75, 2.77]}, "next_atom_beyond_those_A": 3.78, "Voronoi_volume_A3": 14.1}, "nearest_atom_to_that_site_now_A": 2.49, "F_to_that_A": 3.09, "over_the_lowest_form_eV": {"r²SCAN": 1.2}}, {"form": "E", "F": {"height_A": -0.59, "neighbours_A": {"Ti": [1.91]}, "next_atom_beyond_those_A": 2.35, "Voronoi_volume_A3": 15.3, "from_the_nearest_Ir_site_A": 0.92, "Bader_charge_e": -0.73}, "emptiest_Ir_site_before_it_was_emptied": {"height_A": -3.47, "neighbours_A": {"Ir": [2.68, 2.68, 2.69, 2.7, 2.7, 2.71, 2.72, 2.72, 2.72, 2.73, 2.73, 2.94]}, "next_atom_beyond_those_A": 3.79, "Voronoi_volume_A3": 14.3}, "nearest_atom_to_that_site_now_A": 2.53, "F_to_that_A": 3.58, "over_the_lowest_form_eV": {"r²SCAN": 1.64}}], "lowest_form_over_the_lowest_state_of_F_here_eV": {"r²SCAN": 0.21, "PBEsol": 0.4, "RPBE": 0.11}, "main_hops": [{"hop": 1, "between_forms": ["one that isn't listed", "one that isn't listed"], "atoms_that_move_A": [["Ir", 2.63], ["F", 1.43]], "F_at_the_top": {"height_A": -0.48, "neighbours_A": {"Ti": [2.01, 2.29], "Ir": [2.23], "N": [2.39, 2.46]}, "next_atom_beyond_those_A": 2.73, "Voronoi_volume_A3": 13.4, "Bader_charge_e": -0.76}, "top_over_the_lowest_form_eV": {"r²SCAN": 2.41}}, {"hop": 2, "between_forms": ["one that isn't listed", "one that isn't listed"], "atoms_that_move_A": [["Ir", 2.67]], "Ir_at_the_top": {"height_A": -2.32, "neighbours_A": {"F": [2.25], "Ir": [2.54, 2.56, 2.66, 2.67, 2.84]}, "next_atom_beyond_those_A": 3.07, "Voronoi_volume_A3": 17.7, "Bader_charge_e": 0.18, "moment_muB": 0.3}, "top_over_the_lowest_form_eV": {"r²SCAN": 2.43}}, {"hop": 3, "between_forms": ["B", "C"], "atoms_that_move_A": [["Ir", 2.99], ["F", 1.42]], "F_at_the_top": {"height_A": -0.54, "neighbours_A": {"Ti": [2.11, 2.16], "Ir": [2.21]}, "next_atom_beyond_those_A": 2.45, "Voronoi_volume_A3": 13.9, "Bader_charge_e": -0.74}, "top_over_its_two_ends_eV": {"r²SCAN": [2.14, 1.64]}, "top_over_the_lowest_form_eV": {"r²SCAN": 2.48}}, {"hop": 4, "between_forms": ["D", "E"], "atoms_that_move_A": [["Ir", 2.67]], "Ir_at_the_top": {"height_A": -3.01, "neighbours_A": {"Ir": [2.44, 2.55, 2.62, 2.67, 2.68, 2.92], "F": [2.64]}, "next_atom_beyond_those_A": 3.19, "Voronoi_volume_A3": 17.6, "Bader_charge_e": 0.11}, "top_over_its_two_ends_eV": {"r²SCAN": [1.3, 0.86]}, "top_over_the_lowest_form_eV": {"r²SCAN": 2.5}}], "lowest_route_along_[-101]": {"hops_in_a_repeat": 15, "repeat_A": {"[-101]": 2.72, "[1-21]": 9.42}, "highest_hop": 4, "migration_barrier_eV": {"r²SCAN": 2.5, "PBEsol": 2.75, "RPBE": 2.48}}, "lowest_route_along_[1-21]": {"hops_in_a_repeat": 15, "repeat_A": {"[-101]": 2.72, "[1-21]": 9.42}, "highest_hop": 4, "migration_barrier_eV": {"r²SCAN": 2.5, "PBEsol": 2.75, "RPBE": 2.48}}}, {"defect": "F as an interstitial", "searched": {"PET-MAD": {"starts": 224, "forms": 68, "paths": 197}, "r²SCAN": {"forms": 7, "paths": 6, "further_tops_looked_at": 7}}, "forms": [{"form": "A", "F": {"height_A": 0.42, "neighbours_A": {"Ti": [1.89, 2.06], "Ir": [2.05], "N": [2.15, 2.38]}, "next_atom_beyond_those_A": 2.72, "Voronoi_volume_A3": 10.8, "Bader_charge_e": -0.74}, "over_the_lowest_form_eV": {"r²SCAN": 0.0}}, {"form": "B", "F": {"height_A": 0.39, "neighbours_A": {"Ti": [1.88, 2.06], "Ir": [2.06], "N": [2.16, 2.38]}, "next_atom_beyond_those_A": 2.64, "Voronoi_volume_A3": 10.7, "Bader_charge_e": -0.74}, "over_the_lowest_form_eV": {"r²SCAN": 0.09}}, {"form": "C", "F": {"height_A": 0.43, "neighbours_A": {"Ti": [1.92, 2.07], "Ir": [1.99], "N": [2.17, 2.25]}, "next_atom_beyond_those_A": 3.02, "Voronoi_volume_A3": 11.0, "Bader_charge_e": -0.74}, "over_the_lowest_form_eV": {"r²SCAN": 0.13}}, {"form": "D", "F": {"height_A": 0.46, "neighbours_A": {"Ti": [1.87, 2.14], "Ir": [2.01], "N": [2.12, 2.32]}, "next_atom_beyond_those_A": 2.91, "Voronoi_volume_A3": 10.9, "Bader_charge_e": -0.73}, "over_the_lowest_form_eV": {"r²SCAN": 0.2}}, {"form": "E", "F": {"height_A": 0.42, "neighbours_A": {"Ti": [1.89, 2.03], "Ir": [2.05], "N": [2.23, 2.26]}, "next_atom_beyond_those_A": 2.72, "Voronoi_volume_A3": 10.5, "Bader_charge_e": -0.73}, "over_the_lowest_form_eV": {"r²SCAN": 0.26}}, {"form": "F", "F": {"height_A": 0.46, "neighbours_A": {"Ti": [1.89, 2.01], "Ir": [2.03], "N": [2.21, 2.26]}, "next_atom_beyond_those_A": 2.83, "Voronoi_volume_A3": 10.6, "Bader_charge_e": -0.73}, "over_the_lowest_form_eV": {"r²SCAN": 0.33}}, {"form": "G", "F": {"height_A": 0.45, "neighbours_A": {"Ti": [1.85, 2.23], "Ir": [2.04], "N": [2.11, 2.34]}, "next_atom_beyond_those_A": 2.79, "Voronoi_volume_A3": 10.8, "Bader_charge_e": -0.73}, "over_the_lowest_form_eV": {"r²SCAN": 0.69}}], "lowest_form_over_the_lowest_state_of_F_here_eV": {"r²SCAN": 0.54, "PBEsol": 0.46, "RPBE": 0.53}, "main_hops": [{"hop": 1, "between_forms": ["F", "G"], "atoms_that_move_A": [["F", 2.28]], "F_at_the_top": {"height_A": 0.43, "neighbours_A": {"Ti": [1.87, 2.3], "Ir": [2.09], "N": [2.11, 2.32]}, "next_atom_beyond_those_A": 2.61, "Voronoi_volume_A3": 10.7, "Bader_charge_e": -0.73}, "top_over_its_two_ends_eV": {"r²SCAN": [0.84, 0.47]}, "top_over_the_lowest_form_eV": {"r²SCAN": 1.16}}, {"hop": 2, "between_forms": ["B", "C"], "atoms_that_move_A": [["F", 2.37], ["N", 0.9]], "F_at_the_top": {"height_A": 0.04, "neighbours_A": {"Ti": [1.84], "Ir": [2.09, 2.14], "N": [2.21]}, "next_atom_beyond_those_A": 2.48, "Voronoi_volume_A3": 10.7, "Bader_charge_e": -0.72}, "top_over_its_two_ends_eV": {"r²SCAN": [1.15, 1.11]}, "top_over_the_lowest_form_eV": {"r²SCAN": 1.24}}, {"hop": 3, "between_forms": ["F", "C"], "atoms_that_move_A": [["F", 2.25]], "F_at_the_top": {"height_A": 0.2, "neighbours_A": {"Ti": [1.85], "Ir": [2.03], "N": [2.13]}, "next_atom_beyond_those_A": 2.43, "Voronoi_volume_A3": 10.9, "Bader_charge_e": -0.73}, "top_over_its_two_ends_eV": {"r²SCAN": [0.94, 1.14]}, "top_over_the_lowest_form_eV": {"r²SCAN": 1.27}}, {"hop": 4, "between_forms": ["D", "E"], "atoms_that_move_A": [["F", 2.29], ["N", 0.87]], "F_at_the_top": {"height_A": 0.17, "neighbours_A": {"Ti": [1.88], "Ir": [2.11, 2.24], "N": [2.13, 2.44]}, "next_atom_beyond_those_A": 2.62, "Voronoi_volume_A3": 10.7, "Bader_charge_e": -0.72}, "top_over_its_two_ends_eV": {"r²SCAN": [1.08, 1.02]}, "top_over_the_lowest_form_eV": {"r²SCAN": 1.28}}], "lowest_route_along_[-101]": {"hops_in_a_repeat": 6, "repeat_A": {"[-101]": 2.72, "[1-21]": 9.42}, "highest_hop": 4, "migration_barrier_eV": {"r²SCAN": 1.28, "PBEsol": 1.26, "RPBE": 1.13}}, "lowest_route_along_[1-21]": {"hops_in_a_repeat": 6, "repeat_A": {"[-101]": 2.72, "[1-21]": 9.42}, "highest_hop": 4, "migration_barrier_eV": {"r²SCAN": 1.28, "PBEsol": 1.26, "RPBE": 1.13}}}], "result": {"in the perfect crystal": {"carried_in_r²SCAN_by": "F in place of Ir, with one Ir vacancy", "activation_energy_eV": {"r²SCAN": 2.94, "PBEsol": 3.27, "RPBE": 2.81}}, "along [-101]": {"carried_in_r²SCAN_by": "F as an interstitial", "activation_energy_eV": {"r²SCAN": 1.82, "PBEsol": 1.72, "RPBE": 1.67}}, "along [1-21]": {"carried_in_r²SCAN_by": "F as an interstitial", "activation_energy_eV": {"r²SCAN": 1.82, "PBEsol": 1.72, "RPBE": 1.67}}, "segregation_energy_eV_negative_if_bound": {"r²SCAN": -2.66, "PBEsol": -2.62, "RPBE": -2.57}, "easiest_top_over_the_lowest_state_in_the_perfect_crystal_eV": {"r²SCAN": -0.84, "PBEsol": -0.9, "RPBE": -0.9}, "easiest_direction_less_the_perfect_crystal_eV": {"r²SCAN": -1.11, "PBEsol": -1.55, "RPBE": -1.14}, "agreement": "The methods agree on the sign. In r²SCAN, PBEsol and RPBE the activation energy is lower along the interface. They span 0.44 eV, or 28% of the largest.", "with_the_segregation_energy_counted": {"about": "That difference plus the segregation energy is the change in the activation energy of the flux of F, while it's dilute and in equilibrium with the perfect crystal. A strongly bound one soon fills its sites, and then gains less.", "easiest_direction_less_the_perfect_crystal_eV": {"r²SCAN": -3.77, "PBEsol": -4.17, "RPBE": -3.71}, "agreement": "The methods agree on the sign. In r²SCAN, PBEsol and RPBE that flux has a lower activation energy along the interface. They span 0.46 eV, or 11% of the largest."}, "log10_rates": {"about": "The common logarithm of (kT/h) exp(−E/kT), per second, with that activation energy as E. The prefactor is assumed, and entropies and correlation are left out, so it may be off by a few powers of ten.", "at_100_C": {"easiest direction": {"r²SCAN": -11.7, "PBEsol": -10.3, "RPBE": -9.7, "spread": 2.0}, "perfect crystal": {"r²SCAN": -26.8, "PBEsol": -31.3, "RPBE": -25.1, "spread": 6.2}}, "at_400_C": {"easiest direction": {"r²SCAN": -0.5, "PBEsol": 0.3, "RPBE": 0.6, "spread": 1.1}, "perfect crystal": {"r²SCAN": -8.9, "PBEsol": -11.3, "RPBE": -7.9, "spread": 3.4}}}}, "structures": {"of": "F as an interstitial, at the interface, relaxed in r²SCAN", "cell_A": [[-2.7187, 9.4178, 0.0], [-10.8748, 0.0, 0.0], [0.2571, 1.3973, 22.3014]], "interface_at_z_A": 11.15, "symbols": "Ir Ir Ir Ir Ir Ir Ir Ir Ir Ir Ir Ir Ir Ir Ir Ir Ti N Ti N Ti N Ti N Ti N Ti N Ti N Ti N Ti N Ti N Ti N Ir Ir Ir Ir Ir Ir Ir Ir Ir Ir Ir Ir Ir Ir Ir Ir Ir Ir Ir Ir Ir Ir Ir Ir Ir Ir Ir Ir Ir Ir Ir Ir Ir Ir Ir Ir Ir Ir Ir Ir Ir Ir Ir Ir Ir Ir Ir Ir Ir Ir Ir Ir Ir Ir Ir Ir Ir Ir Ir Ir Ir Ir Ir Ir Ir Ir Ir Ir Ir Ir Ir Ir Ir Ir Ir Ir Ir Ir Ir Ir N N N N N N N N N N N Ti Ti Ti Ti Ti Ti Ti Ti Ti Ti Ti Ti N Ti N Ti N Ti N Ti N Ti N Ti N Ti N Ti N Ti N Ti N Ti N Ti N Ti N Ti N Ti N Ti N Ti N Ti N Ti N Ti N Ti N F", "lowest_form_A": [[5.64, -7.23, 20.87], [4.22, -4.86, 20.9], [2.88, -2.5, 21.18], [1.54, -0.16, 21.24], [8.39, -7.2, 21.12], [6.99, -4.83, 21.12], [5.62, -2.49, 21.13], [4.29, -0.17, 20.91], [11.13, -7.21, 20.89], [9.7, -4.83, 20.84], [8.35, -2.45, 20.89], [7.03, -0.14, 21.14], [2.91, -7.22, 21.27], [12.44, -4.86, 21.28], [11.09, -2.5, 21.24], [9.74, -0.16, 21.19], [8.0, -3.96, 18.77], [10.11, -4.37, 18.76], [10.46, -2.0, 18.84], [1.76, -2.56, 18.61], [9.67, -6.52, 18.77], [11.78, -6.96, 18.81], [12.21, -4.51, 18.84], [3.54, -5.06, 18.79], [3.95, -3.01, 18.84], [5.96, -3.45, 18.52], [8.66, 0.41, 18.85], [10.9, -0.01, 18.61], [3.19, -7.45, 18.81], [5.22, -7.68, 18.72], [5.65, -5.52, 18.77], [7.66, -6.02, 18.47], [2.19, -0.53, 18.81], [4.23, -0.82, 18.7], [7.31, -8.08, 18.77], [6.63, 0.84, 18.51], [6.28, -1.28, 18.84], [8.4, -1.81, 18.75], [3.98, -0.01, 0.93], [5.32, -7.07, 0.94], [3.98, -4.71, 1.03], [2.64, -2.33, 1.08], [6.72, 0.04, 1.0], [8.08, -7.04, 0.97], [6.73, -4.69, 0.99], [5.34, -2.35, 1.01], [9.43, 0.01, 1.08], [10.78, -7.06, 1.03], [9.41, -4.69, 1.0], [8.08, -2.33, 1.03], [1.29, 0.03, 1.1], [2.66, -7.04, 1.12], [12.17, -4.71, 1.13], [10.81, -2.36, 1.13], [5.34, -0.77, 3.19], [6.71, -7.84, 3.18], [5.37, -5.49, 3.2], [4.01, -3.12, 3.25], [8.05, -0.78, 3.24], [9.4, -7.84, 3.22], [8.06, -5.49, 3.2], [6.7, -3.13, 3.2], [10.81, -0.78, 3.27], [12.15, -7.84, 3.25], [10.77, -5.5, 3.24], [9.41, -3.14, 3.24], [2.66, -0.76, 3.26], [4.03, -7.83, 3.28], [2.67, -5.48, 3.3], [1.3, -3.13, 3.28], [6.68, -1.56, 5.43], [8.04, -8.62, 5.45], [6.7, -6.27, 5.46], [5.35, -3.92, 5.48], [9.43, -1.57, 5.41], [10.78, -8.62, 5.4], [9.41, -6.27, 5.42], [8.04, -3.92, 5.43], [1.3, -1.55, 5.48], [2.66, -8.61, 5.45], [12.16, -6.26, 5.44], [10.8, -3.92, 5.42], [4.0, -1.56, 5.49], [5.38, -8.62, 5.49], [4.02, -6.26, 5.51], [2.66, -3.9, 5.51], [8.05, -2.34, 7.58], [6.69, 0.03, 7.59], [8.06, -7.04, 7.66], [6.71, -4.71, 7.68], [10.79, -2.36, 7.6], [9.41, 0.0, 7.55], [10.79, -7.06, 7.59], [9.43, -4.7, 7.58], [2.65, -2.34, 7.79], [1.29, 0.01, 7.67], [2.64, -7.04, 7.64], [12.16, -4.7, 7.63], [5.34, -2.36, 7.7], [4.0, 0.0, 7.76], [5.39, -7.05, 7.78], [4.03, -4.69, 7.79], [9.39, -3.15, 9.77], [8.0, -0.8, 9.76], [9.46, -7.87, 9.82], [8.12, -5.49, 9.85], [12.07, -3.16, 9.86], [10.75, -0.78, 9.66], [12.17, -7.84, 9.78], [10.81, -5.5, 9.79], [3.95, -3.15, 10.24], [2.53, -0.79, 10.18], [3.96, -7.88, 9.88], [2.58, -5.52, 9.85], [6.74, -3.13, 9.86], [5.36, -0.79, 9.9], [6.77, -7.89, 10.17], [5.34, -5.53, 10.21], [3.84, -3.01, 12.38], [6.38, -1.37, 12.5], [5.55, -5.55, 12.37], [8.05, -3.95, 12.56], [10.54, -2.68, 12.73], [7.27, -8.13, 12.32], [9.76, -6.43, 12.58], [12.23, -4.74, 12.62], [8.78, 0.8, 12.62], [3.06, -7.09, 12.6], [2.07, -0.46, 12.32], [1.65, -2.66, 12.33], [4.2, -0.86, 12.26], [3.41, -5.14, 12.3], [5.92, -3.48, 12.27], [8.4, -2.06, 12.17], [5.17, -7.62, 12.26], [7.7, -6.07, 12.29], [10.12, -4.42, 12.04], [6.81, 0.77, 12.26], [11.82, -6.7, 12.06], [10.89, 0.47, 12.47], [3.83, -3.0, 14.48], [5.94, -3.46, 14.45], [6.35, -1.3, 14.43], [8.44, -1.73, 14.5], [5.53, -5.56, 14.5], [7.66, -6.02, 14.44], [8.04, -3.94, 14.52], [10.13, -4.38, 14.69], [10.5, -2.2, 14.51], [1.75, -2.58, 14.5], [7.29, -8.15, 14.44], [6.67, 0.83, 14.46], [9.83, -6.44, 14.51], [11.87, -6.82, 14.68], [12.24, -4.72, 14.59], [3.47, -5.1, 14.55], [8.8, 0.44, 14.49], [10.88, 0.02, 14.46], [3.07, -7.2, 14.64], [5.2, -7.7, 14.46], [2.09, -0.44, 14.44], [4.21, -0.86, 14.43], [5.94, -3.36, 16.58], [8.05, -3.86, 16.64], [8.41, -1.76, 16.65], [10.5, -2.17, 16.68], [7.65, -6.05, 16.54], [9.77, -6.46, 16.66], [10.14, -4.28, 16.71], [12.25, -4.73, 16.74], [1.77, -2.53, 16.62], [3.85, -2.98, 16.61], [6.7, 0.78, 16.58], [8.77, 0.4, 16.68], [11.87, -6.86, 16.77], [3.09, -7.27, 16.73], [3.47, -5.16, 16.7], [5.56, -5.58, 16.6], [10.87, 0.01, 16.6], [2.13, -0.43, 16.6], [5.2, -7.74, 16.58], [7.29, -8.15, 16.57], [4.22, -0.82, 16.57], [6.32, -1.3, 16.62], [10.02, -0.94, 11.57]], "top_of_the_easiest_route_A": [[5.64, -7.23, 20.87], [4.22, -4.86, 20.9], [2.88, -2.5, 21.18], [1.54, -0.16, 21.24], [8.39, -7.2, 21.12], [6.99, -4.83, 21.12], [5.62, -2.49, 21.13], [4.29, -0.17, 20.91], [11.13, -7.21, 20.89], [9.7, -4.83, 20.84], [8.35, -2.45, 20.89], [7.03, -0.14, 21.14], [2.91, -7.22, 21.27], [12.44, -4.86, 21.28], [11.09, -2.5, 21.24], [9.74, -0.16, 21.19], [8.0, -3.96, 18.77], [10.11, -4.37, 18.76], [10.46, -2.0, 18.84], [1.76, -2.56, 18.61], [9.67, -6.52, 18.77], [11.78, -6.96, 18.81], [12.21, -4.51, 18.84], [3.54, -5.06, 18.79], [3.95, -3.01, 18.84], [5.96, -3.45, 18.52], [8.66, 0.41, 18.85], [10.9, -0.01, 18.61], [3.19, -7.45, 18.81], [5.22, -7.68, 18.72], [5.65, -5.52, 18.77], [7.66, -6.02, 18.47], [2.19, -0.53, 18.81], [4.23, -0.82, 18.7], [7.31, -8.08, 18.77], [6.63, 0.84, 18.51], [6.28, -1.28, 18.84], [8.4, -1.81, 18.75], [3.95, -0.02, 0.92], [5.3, -7.08, 0.93], [3.96, -4.73, 1.02], [2.62, -2.34, 1.08], [6.7, 0.03, 1.0], [8.06, -7.05, 0.98], [6.7, -4.71, 0.99], [5.32, -2.36, 0.99], [9.41, -0.0, 1.08], [10.76, -7.08, 1.02], [9.4, -4.7, 0.99], [8.06, -2.34, 1.03], [1.26, 0.01, 1.11], [2.63, -7.06, 1.12], [12.15, -4.72, 1.13], [10.79, -2.37, 1.12], [5.31, -0.79, 3.18], [6.68, -7.86, 3.18], [5.33, -5.51, 3.2], [3.97, -3.14, 3.23], [8.02, -0.8, 3.24], [9.38, -7.86, 3.22], [8.03, -5.51, 3.2], [6.67, -3.16, 3.19], [10.78, -0.8, 3.27], [12.12, -7.86, 3.26], [10.74, -5.51, 3.24], [9.38, -3.16, 3.24], [2.62, -0.79, 3.27], [3.99, -7.85, 3.29], [2.63, -5.5, 3.29], [1.27, -3.15, 3.28], [6.65, -1.59, 5.42], [8.01, -8.65, 5.42], [6.65, -6.3, 5.43], [5.3, -3.94, 5.44], [9.4, -1.59, 5.42], [10.75, -8.66, 5.41], [9.38, -6.3, 5.42], [8.01, -3.94, 5.42], [1.25, -1.58, 5.5], [2.61, -8.64, 5.46], [12.12, -6.29, 5.44], [10.76, -3.94, 5.43], [3.95, -1.59, 5.48], [5.32, -8.65, 5.51], [3.97, -6.29, 5.51], [2.62, -3.93, 5.52], [8.02, -2.37, 7.59], [6.66, -0.01, 7.58], [8.01, -7.09, 7.58], [6.66, -4.73, 7.62], [10.74, -2.38, 7.63], [9.38, -0.04, 7.6], [10.74, -7.09, 7.6], [9.38, -4.73, 7.58], [2.6, -2.37, 7.8], [1.23, -0.03, 7.7], [2.58, -7.08, 7.65], [12.11, -4.73, 7.63], [5.3, -2.39, 7.66], [3.95, -0.04, 7.72], [5.32, -7.08, 7.79], [3.98, -4.72, 7.78], [9.35, -3.19, 9.84], [7.97, -0.84, 9.78], [9.37, -8.0, 9.72], [7.94, -5.5, 9.67], [12.0, -3.2, 9.87], [10.64, -0.83, 9.85], [12.08, -7.88, 9.83], [10.77, -5.5, 9.79], [3.87, -3.2, 10.24], [2.47, -0.84, 10.16], [3.86, -7.93, 9.89], [2.51, -5.56, 9.86], [6.65, -3.17, 9.83], [5.29, -0.85, 9.89], [6.63, -7.94, 9.99], [5.25, -5.58, 10.21], [3.86, -2.97, 12.38], [6.41, -1.32, 12.51], [5.52, -5.51, 12.39], [8.05, -3.91, 12.55], [10.56, -2.17, 12.58], [7.13, -8.15, 12.4], [10.25, -6.27, 12.72], [12.31, -4.64, 12.6], [8.83, 0.35, 12.54], [3.09, -7.22, 12.6], [2.12, -0.43, 12.33], [1.74, -2.54, 12.28], [4.18, -0.77, 12.25], [3.45, -5.1, 12.29], [5.94, -3.33, 12.28], [8.52, -1.86, 12.09], [5.11, -7.71, 12.22], [7.44, -5.82, 12.51], [10.32, -4.26, 12.16], [6.92, 0.58, 12.28], [12.01, -6.68, 12.09], [10.85, 0.08, 12.28], [3.85, -2.96, 14.48], [5.94, -3.42, 14.46], [6.32, -1.28, 14.49], [8.45, -1.74, 14.56], [5.48, -5.54, 14.55], [7.67, -5.98, 14.45], [8.12, -3.82, 14.52], [10.17, -4.25, 14.61], [10.53, -2.11, 14.51], [1.76, -2.55, 14.49], [7.3, -8.14, 14.41], [6.71, 0.86, 14.41], [9.89, -6.46, 14.48], [11.93, -6.89, 14.68], [12.3, -4.64, 14.58], [3.47, -5.1, 14.54], [8.83, 0.4, 14.53], [10.91, 0.0, 14.48], [3.06, -7.3, 14.55], [5.19, -7.69, 14.49], [2.11, -0.44, 14.52], [4.22, -0.84, 14.44], [5.94, -3.36, 16.58], [8.06, -3.86, 16.63], [8.42, -1.74, 16.67], [10.52, -2.15, 16.69], [7.66, -6.01, 16.52], [9.8, -6.43, 16.65], [10.16, -4.29, 16.69], [12.26, -4.73, 16.73], [1.78, -2.52, 16.63], [3.86, -2.98, 16.62], [6.7, 0.79, 16.58], [8.78, 0.4, 16.68], [11.88, -6.84, 16.76], [3.11, -7.27, 16.71], [3.48, -5.16, 16.69], [5.56, -5.57, 16.62], [10.88, -0.01, 16.63], [2.14, -0.42, 16.63], [5.22, -7.73, 16.6], [7.29, -8.14, 16.58], [4.23, -0.81, 16.58], [6.33, -1.29, 16.64], [8.68, -6.59, 11.32]]}, "run_times": ["search for forms and paths on the learned potential PET-MAD, 24 runs (107 to 185 atoms): 2 to 4,405 s each on 8 vCPUs (AMD EPYC, Intel Xeon).", "search for forms and paths on the learned potential PET-MAD, 2 runs (183 to 185 atoms): 3,444 to 5,801 s each on 16 vCPUs (AMD EPYC, Intel Xeon).", "force constants on the learned potential PET-MAD, from which DFT's optimiser starts, 15 runs (183 to 185 atoms): 59 to 342 s each on 8 vCPUs (AMD EPYC, Intel Xeon).", "r²SCAN relaxations of forms, paths and saddles in the DFT code, 21 runs (183 to 185 atoms): 15 to 487 s each on one H100.", "r²SCAN single point, with a search for lower electronic states, in the DFT code, 26 runs (107 to 185 atoms): 45 to 88 s each on one H100.", "PBEsol stresses of the perfect crystal, for its lattice, in the DFT code (1 atoms): 5 s on 16 vCPUs (AMD EPYC).", "PBEsol single point, with a search for lower electronic states, in the DFT code, 12 runs (107 to 185 atoms): 24 to 40 s each on one H100.", "RPBE stresses of the perfect crystal, for its lattice, in the DFT code (1 atoms): 5 s on 16 vCPUs (AMD EPYC).", "RPBE single point, with a search for lower electronic states, in the DFT code, 12 runs (107 to 185 atoms): 27 to 43 s each on one H100.", "r²SCAN single point, with a search for lower electronic states, in the DFT code, 2 runs (108 to 184 atoms): 49 to 58 s each on one H200.", "PBEsol single point, with a search for lower electronic states, in the DFT code, 2 runs (108 to 184 atoms): 143 to 718 s each on 16 vCPUs (AMD EPYC, Intel Xeon).", "RPBE single point, with a search for lower electronic states, in the DFT code, 2 runs (108 to 184 atoms): 128 to 1,986 s each on 16 vCPUs (AMD EPYC, Intel Xeon).", "r²SCAN relaxations of forms, paths and saddles in the DFT code, 9 runs (107 to 109 atoms): 158 to 3,020 s each on 8 vCPUs (AMD EPYC 9755, Intel Xeon).", "r²SCAN single point, with a search for lower electronic states, in the DFT code (108 atoms): 1,274 s on 16 vCPUs (Intel Xeon).", "PBEsol single point, with a search for lower electronic states, in the DFT code (108 atoms): 22 s on one H200.", "RPBE single point, with a search for lower electronic states, in the DFT code (108 atoms): 22 s on one H200."]}